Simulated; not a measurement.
{"property": "formation energy and charge levels of a defect in a 2D semiconductor or insulator", "host": "monolayer BiOCl (matlockite type)", "formula": "BiOCl", "defect": "a vacancy on a site of Bi", "symbol": "v_Bi", "series": ["Atoms on a site of Bi, in monolayer BiOCl, with what is put in changing", "Monolayers with a vacancy on the site of a cation, with the host changing"], "method": "Plane-wave PAW DFT in our DFT code, on a free-standing monolayer that repeats only in its plane, with no symmetry and no vibrations. r²SCAN+rVV10 made 98 rough relaxations in a cell of 54 sites at one k-point, from different sites, remade bonds, random moves and net spins, and from the lowest neutral shapes among 120 relaxations in the learned potential PET-MAD and in another. r²SCAN+rVV10 relaxed the lowest few at each charge in the main cell of 150 sites at Γ, and HSE06, which has no dispersion here, relaxed the lowest few of those, and each charge's shape at the next. r²SCAN+rVV10 also tried HSE06's lowest. rev-vdW-DF2 relaxed only r²SCAN+rVV10's lowest, or failing that HSE06's. Each of these three functionals has its own lattice, which is held. Forces were brought under 0.025 eV/Å. The charges from −2 to +2 were tried. The screened hybrid is a single point on HSE06's structure. It is r²SCAN with a share of exact exchange that follows the sheet's calculated screening, from 16% at short range to 100% at long range. Spin–orbit coupling is only in the values that name it, which are single points with any moment along the normal. Each listed charge's lowest state in the main cell was tested by our DFT code's search for lower electronic states. A charged cell is corrected to a lone defect by our own form of the dielectric-slab correction (after Komsa and others, Phys. Rev. X 4, 031044), with r²SCAN+rVV10's static polarisabilities and the far atoms' potentials.", "lab_check_and_known_error": "This kind missed its lab check for levels, sites and ionisation energies, and passed it for the type of doping. The levels were measured by tunnelling in Mo and W dichalcogenides on substrates, while these sheets are free, and are themselves uncertain by 0.1 to 0.35 eV. With spin–orbit shifts added, HSE06's one-electron levels missed 21 measured depths by 0.30 eV on average (14% of the gap, against a mark of 10%), mostly by being shallower, and ordered 87% of clearly different pairs rightly. Its charge transition levels missed 12 by 0.29 eV (15%), the screened hybrid's by 0.27 (14%), and both ordered only 55% rightly. HSE06 had the measured type of doping in 24 of 26 cases, and the site, shape or spin in 10 of 14, some of them measured on thicker crystals, and two hosts' ionisation energies missed by 3% on average. Before doubtful measurements were set aside those were 25 of 29, 10 of 15 and, for three hosts, 6%. No formation energy was checked against a measurement. In r²SCAN+rVV10, and mostly in Mo and W dichalcogenides, a cell about twice as large moved formation energies and levels by 0.02 eV on average (under 1% of the mean energy or gap), though a shallow carrier's can move by 0.2. In that functional VASP repeated 49 formation energies to 0.02 eV on average (0.7% of their mean size), and 99 levels to under 0.01 eV (0.3% of the gap). In 59 cases from across this kind, a search with three times the starts found an HSE06 state that was over 0.1 eV lower (4% of a typical gap) at 10 of 195 charges, by up to 0.85 eV, though at none in a Mo or W dichalcogenide.", "definitions": "A defect counts as named while its guests stay near their sites and no other atom leaves its own by most of a bond. Other defects of the same atoms, such as swaps, weren't searched in full. Charge transition levels are thermodynamic, between the lowest shapes and spins found at each charge, and include the weakly screened energy of charging a sheet in vacuum. Of the band gaps, only the screened hybrid's and G₀W₀'s have that energy too, so a level just beyond another method's edge (a negative depth) can be inside a free sheet's gap. The screened hybrid's depths can be a few tenths of an eV too large, as its gap is mostly wider than G₀W₀'s and lacks spin–orbit coupling. A substrate or a dielectric would narrow the gap, and make donors and acceptors shallower. A carrier spreads over the cell if its mean weight on the outer half of the atoms is over 60% of that on all. A charge that is only such a carrier isn't counted, and a method that doesn't hold a charge has no value for its levels. A defect that is positive at mid-gap acts as a donor, and one that is negative as an acceptor, while a neutral one may still be a deep trap. There two charges are given where a level lies within 0.1 eV, and a neutral defect's spread carrier counts as given up. The screening length is 2π times the in-plane polarisability. One-electron levels are Kohn–Sham eigenvalues above that method's valence band, aligned by the far atoms with no charge correction. They're among the ten bands on either side of the last filled one, less those that spread over the cell. Without spin or spin–orbit coupling each holds two electrons. HSE06's solid reservoirs have r²SCAN+rVV10's cells, which are scaled to its own minimum unless they hold layers, chains or molecules. In a limit that is rich in one of the host's elements, the monolayer sets the other's, and no further compound is considered. A method in which the monolayer is unstable against its elements has no such limits. Heights count from the bent sheet, and nearest atoms are in Å from the defect's middle, with z along the normal. Moments are Hirshfeld's. A small v is a vacancy.", "notes": ["In r²SCAN+rVV10 neutral v_Bi is metastable, since the same atoms are lower as another defect, which is described at the end. No barrier between them was calculated, and no other neutral value is of that form.", "v_Bi(0) is counted, in r²SCAN+rVV10 and the runs that start from it, with another shape. There: One O lies 0.79 Å inwards and 0.98 Å sideways from a site of Bi, with 1 O at 1.34 Å. From it, that site's other neighbours are 2 O at 2.83 and 2.95 Å and 4 Cl at 2.98, 3.54, 3.71 and 4.36 Å. A site of O is empty, and around it Bi–O is 2.19, 2.29 (×2), 2.34 (×2) and 2.41 Å, against 2.30 Å in the perfect sheet. Those two sites are 2.30 Å apart.", "v_Bi(0) ended with another shape in rev-vdW-DF2 than it started with.", "At the charge +2 the atoms ended in HSE06 as another defect than when neutral, or didn't settle, so the levels and the stable charges leave it out.", "At the charge +1 the atoms ended in HSE06 as another defect than when neutral, or didn't settle, so the levels and the stable charges leave it out.", "The charge -3 wasn't tried, and may be stable too."], "host_values": {"lattice_constants_Å": {"HSE06": [3.855], "r²SCAN+rVV10": [3.851], "rev-vdW-DF2": [3.877]}, "bonds_in_HSE06_Å": {"Bi–O": [2.3], "Bi–Cl": [3.06]}, "band_gap_eV": {"HSE06": 3.77, "screened hybrid": 4.93, "r²SCAN+rVV10": 3.2, "rev-vdW-DF2": 2.75, "r²SCAN+rVV10 with spin–orbit coupling": 2.85, "G₀W₀ from r²SCAN, on HSE06's structure": 4.82}, "valence_band_from_the_vacuum_eV": {"HSE06": -8.18, "screened hybrid": -8.81, "r²SCAN+rVV10": -7.71, "rev-vdW-DF2": -7.66, "r²SCAN+rVV10 with spin–orbit coupling": -7.74}, "static_screening_length_in_r²SCAN+rVV10_Å": 226.0, "carriers_trapped_by_the_perfect_sheet": {"about": "In the same cells and methods, the sheet with no defect was searched for a pair of holes or of electrons that traps itself, from joined atoms and broken bonds, and in HSE06 for a single carrier, from a few distortions. A positive depth means that they are lower trapped than in the band, and a negative one that the state is metastable. No barrier to trapping was calculated, and none of this was checked against a measurement.", "states": [{"carriers": "two electrons", "structure_in_HSE06": "Of the host's atoms, these have drawn together: Bi–Bi from 3.86 to 3.00 Å. Of the host's atoms, these have drawn apart: Bi–O from 2.30 to 2.90 Å and Bi–O from 2.30 to 2.91 Å.", "transition": "(0/-2)", "below_the_conduction_band_eV": {"HSE06": -0.48, "screened hybrid": 0.02, "r²SCAN+rVV10": -0.71}}, {"carriers": "a hole", "structure_in_HSE06": "No bond is made or broken. The largest moment is 0.16 μB, on Bi.", "transition": "(+1/0)", "above_the_valence_band_eV": {"HSE06": -0.05, "screened hybrid": 0.51}}, {"carriers": "two holes", "structure_in_HSE06": "One O lies 1.30 Å sideways from a site of O, with 1 O at 1.45 Å and 2 Bi at 2.29 Å. From it, that site's other neighbours are 3 O at 3.00 (×2) and 3.87 Å and 2 Bi at 3.45 Å.", "transition": "(+2/0)", "above_the_valence_band_eV": {"HSE06": 0.07, "screened hybrid": 0.5, "r²SCAN+rVV10": -0.53}}]}, "formation_energy_eV_per_formula_unit": {"HSE06": -3.67, "r²SCAN+rVV10": -4.31, "rev-vdW-DF2": -4.11}}, "formation_energy_when_neutral_eV": {"caution": "Some of these results are doubtful; see the notes after them.", "from solid Bi (R-3m)": {"HSE06": 6.42, "r²SCAN+rVV10": 7.21, "rev-vdW-DF2": 6.81}, "notes_on_the_results": {"caution": ["At the charge 0, r²SCAN+rVV10 has another shape or spin than HSE06, and rev-vdW-DF2 starts from that. At the charge 0 the same atoms were 0.1 eV lower as another defect, in r²SCAN+rVV10, which isn't counted."]}}, "charge_with_the_Fermi_level_at_mid_gap": {"r²SCAN+rVV10": "-2", "rev-vdW-DF2": "-2"}, "charges_stable_within_the_gap": {"HSE06": [0, -1, -2], "screened hybrid": [0, -1, -2]}, "charge_transition_levels": [{"transition": "(0/-1)", "caution": "Some of these results are doubtful; see the notes after them.", "from_the_vacuum_eV": {"HSE06": -7.28, "screened hybrid": -7.52, "r²SCAN+rVV10": -7.39, "rev-vdW-DF2": -7.35, "r²SCAN+rVV10 with spin–orbit coupling": -7.41}, "above_the_valence_band_eV": {"HSE06": 0.9, "screened hybrid": 1.29, "r²SCAN+rVV10": 0.33, "rev-vdW-DF2": 0.31, "r²SCAN+rVV10 with spin–orbit coupling": 0.33}, "below_the_conduction_band_eV": {"HSE06": 2.87, "screened hybrid": 3.64, "r²SCAN+rVV10": 2.87, "rev-vdW-DF2": 2.45, "r²SCAN+rVV10 with spin–orbit coupling": 2.52}, "notes_on_the_results": {"caution": ["At the charge 0, r²SCAN+rVV10 has another shape or spin than HSE06, and rev-vdW-DF2 starts from that. At the charge 0 the same atoms were 0.1 eV lower as another defect, in r²SCAN+rVV10, which isn't counted."]}}, {"transition": "(-1/-2)", "caution": "Some of these results are doubtful; see the notes after them.", "from_the_vacuum_eV": {"HSE06": -6.44, "screened hybrid": -6.64, "r²SCAN+rVV10": -6.83, "rev-vdW-DF2": -6.74, "r²SCAN+rVV10 with spin–orbit coupling": -6.83}, "above_the_valence_band_eV": {"HSE06": 1.74, "screened hybrid": 2.17, "r²SCAN+rVV10": 0.88, "rev-vdW-DF2": 0.92, "r²SCAN+rVV10 with spin–orbit coupling": 0.9}, "below_the_conduction_band_eV": {"HSE06": 2.03, "screened hybrid": 2.76, "r²SCAN+rVV10": 2.31, "rev-vdW-DF2": 1.83, "r²SCAN+rVV10 with spin–orbit coupling": 1.94}, "notes_on_the_results": {"caution": ["In r²SCAN+rVV10, rev-vdW-DF2 and r²SCAN+rVV10 with spin–orbit coupling a carrier spreads over the cell, unlike in HSE06."]}}], "agreement_of_the_methods": "HSE06, r²SCAN+rVV10 and rev-vdW-DF2 agree on the sign of the formation energy from the elements, and span 0.79 eV, or 11% of the largest. r²SCAN+rVV10 and rev-vdW-DF2 agree on its charge at mid-gap. From the vacuum, the 4 functionals' (0/-1) levels span 0.24 eV, or 6% of HSE06's gap. From the vacuum, the 4 functionals' (-1/-2) levels span 0.39 eV, or 10% of HSE06's gap.", "states": [{"charge": 0, "method": "HSE06", "net_spin_μB": 1, "structure": "One O lies in the sheet's middle plane, with 1 O at 1.29 Å and 1 Bi at 2.42 Å. A site of Bi is empty, and around it O–O is 2.77 and 2.96 Å, against 2.73 Å in the perfect sheet. A site of O is empty, and around it Bi–O is 2.17, 2.19, 2.25, 2.47, 2.54 and 2.94 Å, against 2.30 Å in the perfect sheet. Those two sites are 2.30 Å apart. Of the host's atoms, these have drawn together: Bi–Cl from 3.06 to 2.64 Å, Bi–Cl from 3.06 to 2.68 Å and Bi–Cl from 3.06 to 2.71 Å. Of the host's atoms, these have drawn apart: Bi–Cl from 3.06 to 3.54 Å and Bi–O from 2.30 to 2.94 Å.", "largest_moments_μB": ["O 0.50", "O 0.40"], "Bader_charges_e": ["O -0.31"], "one_electron_levels_in_the_gap_eV": {"HSE06": ["0.15: up, filled, 49% on O, 35% on Cl, 16% on Bi", "0.39: down, filled, 63% on O, 25% on Cl, 12% on Bi", "2.63: down, empty, 78% on O, 11% on Bi, 11% on Cl"], "r²SCAN+rVV10 with spin–orbit coupling": ["0.22: filled", "0.59: filled", "1.84: empty"]}, "nearest_atoms": ["O -0.09 -0.65 -0.02", "O -1.05 -1.51 0.12", "Bi 1.33 -1.88 -1.56", "Bi 3.10 0.38 1.37", "O -0.93 2.44 -0.25", "O -3.06 0.38 -0.22", "Bi 0.86 2.50 -1.47", "O 2.90 2.15 0.00", "O 2.93 -1.60 -0.09", "Cl 1.06 2.28 2.51", "O 1.02 -3.52 -0.08", "Cl -1.07 0.42 -2.78", "Cl -2.92 2.38 2.57", "Cl 1.15 -1.83 2.68", "Cl -2.93 -1.74 2.63", "Cl 2.91 0.23 -2.68", "Bi -3.00 -1.46 -1.38", "Bi -0.91 -3.59 1.34", "Bi -0.98 4.04 1.20", "Bi -2.82 2.21 -1.33", "Bi -4.66 0.39 1.22", "O 1.05 4.20 -0.12", "O 4.90 0.31 0.07", "O -2.79 -3.51 0.02", "Cl -0.84 -3.50 -2.67", "Bi 2.87 -3.47 1.28", "Bi 2.85 4.13 1.23", "Bi 4.84 2.24 -1.23", "O -4.78 -1.63 -0.04", "O -2.89 4.23 -0.02"], "next_states_found": [{"higher_by_eV": {"HSE06": 0.04}, "net_spin_μB": 1, "structure": "One O lies 0.79 Å inwards and 0.99 Å sideways from a site of Bi, with 1 O at 1.31 Å. From it, that site's other neighbours are 2 O at 2.91 and 2.99 Å and 4 Cl at 3.07, 3.62, 3.75 and 4.41 Å. A site of O is empty, and around it Bi–O is 2.18, 2.28 (×2), 2.34, 2.38 and 2.48 Å, against 2.30 Å in the perfect sheet. Those two sites are 2.30 Å apart. Of the host's atoms, these have drawn together: Bi–Cl from 3.06 to 2.70 Å."}]}, {"charge": -1, "method": "HSE06", "net_spin_μB": 0, "structure": "One Cl lies 0.41 Å outwards and 1.11 Å sideways from a site of Bi, with 1 O at 1.67 Å. From it, that site's other neighbours are 3 O at 2.83, 3.26 and 3.60 Å and 3 Cl at 3.25, 3.55 and 4.06 Å. A site of Cl is empty, and around it Bi–O is 2.16, 2.28, 2.30, 2.32 and 2.42 (×2) Å, against 2.30 Å in the perfect sheet. Those two sites are 3.07 Å apart.", "Bader_charges_e": ["Cl +0.20"], "one_electron_levels_in_the_gap_eV": {"HSE06": [], "r²SCAN+rVV10 with spin–orbit coupling": ["0.08 (×2): filled"]}, "charge_correction_eV": 0.51, "nearest_atoms": ["Cl 0.47 0.72 1.68", "O -0.40 1.04 0.28", "O 1.47 3.30 -0.05", "O 3.53 1.17 -0.16", "O 1.52 -1.02 -0.30", "Bi -2.57 1.24 1.33", "Bi -2.46 -2.71 1.22", "Bi 1.58 -2.63 1.13", "Cl 3.48 3.26 2.66", "Cl 3.51 -0.85 2.63", "O -2.44 -0.71 0.07", "Cl -0.66 3.53 2.87", "O -0.53 -2.64 -0.01", "Bi -0.40 -0.85 -1.30", "Bi 3.34 3.08 -1.20", "Bi -0.37 3.26 -1.19", "Bi 5.18 1.17 1.23", "Bi 3.39 -0.66 -1.33", "Bi 1.51 4.97 1.33", "Cl -4.33 -0.71 2.74", "Cl -0.48 -4.59 2.66", "Cl 1.49 1.21 -2.66", "O -2.40 3.10 0.11", "O 5.32 3.17 0.02", "O -0.52 5.08 0.05", "O 3.42 5.10 0.05", "O 5.34 -0.77 -0.02", "O 3.47 -2.72 -0.03"], "next_states_found": [{"higher_by_eV": {"HSE06": 0.55}, "net_spin_μB": 0, "structure": "One O lies 1.33 Å sideways from a site of O, with 1 O at 1.43 Å and 1 Bi at 2.14 Å. From it, that site's other neighbours are 3 O at 2.94, 3.29 and 3.92 Å and 2 Bi at 3.40 and 3.51 Å. A site of Bi is empty, and around it O–O is 2.87 and 2.93 Å, against 2.73 Å in the perfect sheet. Those two sites are 2.30 Å apart."}, {"higher_by_eV": {"HSE06": 1.32}, "net_spin_μB": 2, "structure": "A site of Bi is empty, and around it O–O is 2.91 (×2) and 2.95 (×2) Å, against 2.73 Å in the perfect sheet."}]}, {"charge": -2, "method": "HSE06", "net_spin_μB": 1, "structure": "A site of Bi is empty, and around it O–O is 2.91 (×2) and 2.95 (×2) Å, against 2.73 Å in the perfect sheet.", "largest_moments_μB": ["O 0.84", "Cl 0.10"], "one_electron_levels_in_the_gap_eV": {"HSE06": ["1.58: down, empty, 82% on O, 14% on Cl"], "r²SCAN+rVV10 with spin–orbit coupling": []}, "charge_correction_eV": 2.19, "nearest_atoms": ["O 2.07 0.00 -0.16", "O -0.02 2.07 -0.17", "O -0.02 -2.07 -0.18", "O -2.05 0.00 -0.25", "Cl -2.02 -2.01 2.60", "Cl -2.02 2.01 2.60", "Cl 2.01 2.04 2.63", "Cl 2.01 -2.05 2.63", "Bi 1.88 1.87 -1.26", "Bi 1.88 -1.86 -1.26", "Bi 0.02 3.71 1.24", "Bi 0.02 -3.71 1.24", "Bi 3.72 0.00 1.23", "Bi -1.86 2.07 -1.35", "Bi -1.86 -2.07 -1.35", "Bi -3.85 0.00 1.26", "Cl 0.06 0.00 -2.76", "O -3.85 1.95 -0.01", "O -3.86 -1.95 -0.01", "O 1.96 3.87 0.00", "O 1.96 -3.87 0.00", "O 3.87 -1.96 0.00", "O 3.87 1.96 0.00", "O -1.97 3.89 -0.03", "O -1.97 -3.89 -0.03"], "next_states_found": [{"higher_by_eV": {"HSE06": 0.1}, "net_spin_μB": 1, "structure": "A site of Bi is empty, and around it O–O is 2.93 (×2) and 2.95 (×2) Å, against 2.73 Å in the perfect sheet."}]}], "lowest_neutral_shapes_of_the_search": [{"method": "r²SCAN+rVV10, roughly, in the small cell", "above_the_lowest_eV": 0.0, "net_spin_μB": 1, "structure": "One O lies 0.85 Å inwards and 1.03 Å sideways from a site of Bi, with 1 O at 1.34 Å. From it, that site's other neighbours are 2 O at 2.90 and 2.92 Å and 4 Cl at 2.94, 3.64, 3.73 and 4.46 Å. A site of O is empty, and around it Bi–O is 2.20, 2.27, 2.30, 2.36 (×2) and 2.43 Å, against 2.30 Å in the perfect sheet. Those two sites are 2.30 Å apart."}, {"method": "r²SCAN+rVV10, roughly, in the small cell", "above_the_lowest_eV": 0.02, "net_spin_μB": 1, "structure": "One O lies 0.07 Å from the sheet's middle plane, with 1 O at 1.32 Å and 1 Bi at 2.38 Å. A site of Bi is empty, and around it O–O is 2.73 and 2.89 Å, against 2.72 Å in the perfect sheet. A site of O is empty, and around it Bi–O is 2.20 (×2), 2.28, 2.40, 2.44 and 2.88 Å, against 2.30 Å in the perfect sheet. Those two sites are 2.30 Å apart. Of the host's atoms, these have drawn together: Bi–Cl from 3.06 to 2.69 Å. Of the host's atoms, these have drawn apart: Bi–O from 2.30 to 2.88 Å."}, {"method": "r²SCAN+rVV10, roughly, in the small cell", "above_the_lowest_eV": 0.74, "net_spin_μB": 1, "structure": "A site of Bi is empty, and around it O–O is 2.90 Å, against 2.72 Å in the perfect sheet."}], "the_same_neutral_atoms_as_another_defect": {"lower_by_eV": {"HSE06": -0.21, "r²SCAN+rVV10": 0.12}, "method": "HSE06", "net_spin_μB": 1, "structure": "One Cl lies 0.79 Å sideways from a site of Bi, with 1 O at 1.62 Å. From it, that site's other neighbours are 3 O at 2.30, 2.99 and 3.13 Å and 3 Cl at 3.23, 3.32 and 3.89 Å. A site of Cl is empty, and around it Bi–O is 2.29 (×2), 2.34, 2.39, 2.42 and 2.49 Å, against 2.30 Å in the perfect sheet. Those two sites are 3.06 Å apart."}, "run_times": ["r²SCAN+rVV10 single point in our DFT code (54 atoms): 20 s on 4 vCPUs (AMD EPYC).", "r²SCAN+rVV10 rough relaxations of the search, up to eight in turn, in our DFT code, 21 runs (53 atoms): 65 to 3,638 s each on 4 vCPUs (AMD EPYC, Intel Xeon).", "relaxations with a learned potential, and not DFT (53 atoms): 13 s on one shared H100.", "relaxations with the learned potential PET-MAD, and not DFT (53 atoms): 142 s on 16 vCPUs (Intel Xeon).", "r²SCAN+rVV10 single point in our DFT code, 6 runs (149 to 150 atoms): 66 to 810 s each on 16 vCPUs (AMD EPYC, Intel Xeon).", "r²SCAN+rVV10 relaxation in our DFT code, 13 runs (149 atoms): 233 to 979 s each on 16 vCPUs (AMD EPYC, AMD EPYC 9755, Intel Xeon).", "HSE06 single point in our DFT code (150 atoms): 15 s on one H200.", "HSE06 relaxation in our DFT code, 17 runs (149 atoms): 440 to 4,099 s each on 16 vCPUs (AMD EPYC, AMD EPYC 9755, Intel Xeon, Intel Xeon 6975P-C).", "r²SCAN+rVV10 search for a lower electronic state in our DFT code, 6 runs (149 atoms): 256 to 946 s each on 16 vCPUs (AMD EPYC 9755, Intel Xeon).", "HSE06 search for a lower electronic state in our DFT code, in which at least one calculation stopped for want of memory (149 atoms): 754 s on 16 vCPUs (AMD EPYC 9R45).", "HSE06 search for a lower electronic state in our DFT code (149 atoms): 1,942 s on 60 vCPUs (Intel Xeon).", "HSE06 relaxation in our DFT code (149 atoms): 27 s on one H100.", "HSE06 search for a lower electronic state in our DFT code, 5 runs (149 atoms): 43 to 61 s each on one H100.", "screened hybrid single point in our DFT code (150 atoms): 45 s on one H200.", "screened hybrid single point with a search for a lower electronic state in our DFT code, 4 runs (149 atoms): 61 to 177 s each on one H100.", "rev-vdW-DF2 single point in our DFT code (150 atoms): 45 s on 16 vCPUs (AMD EPYC).", "rev-vdW-DF2 relaxation with a search for a lower electronic state in our DFT code, 4 runs (149 atoms): 308 to 549 s each on 16 vCPUs (AMD EPYC, Intel Xeon).", "r²SCAN+rVV10 spin–orbit single point in our DFT code (150 atoms): 15 s on one H200.", "r²SCAN+rVV10 spin–orbit single point with a search for a lower electronic state in our DFT code, 4 runs (149 atoms): 20 to 43 s each on one H100."]}